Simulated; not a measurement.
{"formula": "C14H15Cl2HgN3", "space_group": "P-1", "property": "Bader charges", "method": {"name": "r²SCAN+rVV10, with Bader's analysis of the density", "program": "our DFT code", "known_error": "In our tests on over 100 crystals, our DFT code's and VASP's mean charges of an element differed by 0.01 e in the median, and by about 0.3 e at most, in perchlorates, where our DFT code's match a calculation with all the electrons."}, "notes": ["Sites are numbered by element in the order of the structure's list, and are given only where an element's atoms differ by 0.05 e or more.", "A Bader charge is not an oxidation state: in a salt it's usually smaller, and in an alloy it also counts how the atoms share the space.", "Our own script averages the atoms' charges, and gives any maximum of the density on a bond between two like atoms of a non-metal or metalloid to those atoms.", "The values leave out spin–orbit coupling."], "caution": "The crystal's structure or ground state is in some doubt; see the notes after the results.", "structure": {"cell": {"a": 8.537, "b": 8.915, "c": 10.137, "alpha": 74.15, "beta": 80.11, "gamma": 81.14}, "sites": [["N", "2i", 0.0855, 0.1993, 0.4102], ["N", "2i", 0.2388, 0.012, 0.5485], ["N", "2i", 0.3855, 0.3526, 0.9344], ["H", "2i", 0.0211, 0.7476, 0.9029], ["H", "2i", 0.0548, 0.622, 0.7036], ["H", "2i", 0.1465, -0.0055, 0.1171], ["H", "2i", 0.1501, 0.4502, 0.9893], ["H", "2i", 0.2396, 0.5256, 0.8172], ["H", "2i", 0.275, 0.8716, 0.3283], ["H", "2i", 0.2642, 0.9933, 0.809], ["H", "2i", 0.2977, 0.5808, 0.955], ["H", "2i", 0.2968, 0.4452, 0.1691], ["H", "2i", 0.4052, 0.8359, 0.4895], ["H", "2i", 0.3836, 0.8855, 0.0229], ["H", "2i", 0.389, 0.3686, 0.7253], ["H", "2i", 0.4179, 0.3374, 0.3792], ["H", "2i", 0.4199, 0.6761, 0.2193], ["H", "2i", 0.4462, 0.1773, 0.8244], ["Hg", "2i", 0.0538, 0.2879, 0.5931], ["C", "2i", 0.0173, 0.267, 0.2964], ["C", "2i", 0.0374, 0.1975, 0.1876], ["C", "2i", 0.1323, 0.0539, 0.1992], ["C", "2i", 0.1805, 0.0613, 0.4241], ["C", "2i", 0.2041, 0.985, 0.3169], ["C", "2i", 0.2613, 0.4846, 0.9242], ["C", "2i", 0.3512, 0.8951, 0.5707], ["C", "2i", 0.3606, 0.8978, 0.8147], ["C", "2i", 0.3923, 0.3496, 0.1721], ["C", "2i", 0.4146, 0.8367, 0.6981], ["C", "2i", 0.4274, 0.8371, 0.9348], ["C", "2i", 0.4474, 0.2897, 0.0541], ["C", "2i", 0.4543, 0.3021, 0.8099], ["C", "2i", 0.4607, 0.2878, 0.2911], ["Cl", "2i", -0.0003, 0.2855, 0.8306], ["Cl", "2i", 0.2299, 0.5353, 0.4947]], "relaxed_in": "r²SCAN+rVV10", "starting_structure": "a measured one from the Crystallography Open Database"}, "values": {"mean_charges_e": {"N": -1.29, "H": 0.07, "Hg": 0.91, "C": 0.23, "Cl": -0.59}, "charges_of_unlike_sites_e": {"N1": -1.29, "N2": -1.32, "N3": -1.27, "H1": 0.09, "H2": 0.12, "H3": 0.09, "H4": 0.03, "H5": 0.05, "H6": 0.08, "H7": 0.08, "H8": 0.05, "H9": 0.07, "H10": 0.06, "H11": 0.05, "H12": 0.07, "H13": 0.09, "H14": 0.04, "H15": 0.03, "C1": 0.52, "C2": 0.01, "C3": -0.02, "C4": 1.0, "C5": -0.02, "C6": 0.34, "C7": 0.65, "C8": -0.04, "C9": -0.03, "C10": 0.0, "C11": -0.05, "C12": 0.5, "C13": 0.33, "C14": -0.05, "Cl1": -0.54, "Cl2": -0.65}, "mean_basin_volumes_Å3": {"N": 12.9, "H": 6.3, "Hg": 22.6, "C": 9.8, "Cl": 33.6}}, "ground_state": {"method": "r²SCAN+rVV10", "program": "our DFT code", "energy_above_hull_meV_per_atom": 218, "magnetic_order": "none"}, "notes_on_the_results": {"notes": ["The remaining notes are on the crystal's structure and ground state.", "Its volume ends 6% smaller than in the measured structure from which it began. The calculation leaves out thermal and zero-point expansion.", "In our tests on crystals of molecules, so narrow a gap in r²SCAN+rVV10 was typically 25 to 40% narrower than HSE06's, which may itself be too narrow."]}, "run_times": {"this_property": ["Our DFT code, r²SCAN+rVV10 single point with Bader charges (70 atoms, 60 k-points): 47 s on 16 vCPUs (Intel Xeon)."]}}